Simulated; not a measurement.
{"material": "amorphous Si₈₂B₁₈ oxynitride with 31% N", "nominal_atomic_percent": {"B": 6.78, "N": 19.32, "O": 43.0, "Si": 30.9}, "how_its_cells_were_made": "The learned potential PET-MAD-S 1.6 cooled 6 melts of about 98 atoms (starting temperature 4200 to 4400 K) at 120 K/ps, with its pressure corrected to DFT's, to 45% of their starting temperature, and then to 300 K in a few ps. VASP, in r²SCAN+rVV10 without spin, then relaxed each glass's atoms and volume at 0 K. Springs kept the hot anions from pairing. So fast a quench leaves more disorder than a real glass has, and the composition may really crystallise or unmix.", "cell": "Number 3 of 6. One cell's values scatter about the glass's.", "atoms_in_the_cell": {"B": 6, "N": 18, "O": 42, "Si": 30}, "structure": {"method": "A learned potential's quench, last relaxed in r²SCAN+rVV10 by our DFT code.", "cubic_cell_side_angstrom": 10.655, "positions_angstrom": {"B": [[3.74, 2.61, 0.65], [9.71, 2.68, 0.99], [0.19, 10.64, 6.28], [3.22, 7.85, 6.36], [4.14, 6.91, 2.41], [8.22, 4.13, 5.18]], "N": [[0.59, 9.97, 0.78], [4.37, 1.95, 10.16], [5.77, 0.22, 1.53], [9.74, 6.92, 7.67], [4.27, 7.79, 3.55], [8.14, 4.89, 3.96], [9.51, 7.31, 4.98], [6.22, 8.62, 0.1], [3.88, 7.71, 9.13], [9.04, 3.89, 1.49], [8.7, 2.1, 0.04], [0.91, 8.4, 9.24], [4.82, 1.31, 3.99], [6.92, 0.65, 6.41], [3.48, 1.57, 1.64], [7.55, 10.57, 9.01], [8.28, 9.78, 1.0], [1.61, 5.83, 9.06]], "O": [[6.75, 8.52, 2.88], [6.56, 2.76, 1.94], [1.42, 0.52, 6.5], [8.18, 2.85, 5.47], [4.46, 7.27, 6.53], [10.1, 6.34, 10.48], [10.17, 0.23, 9.15], [1.77, 1.6, 3.79], [8.76, 8.25, 9.56], [3.79, 9.79, 0.14], [0.1, 9.27, 6.34], [3.13, 3.92, 8.55], [5.68, 9.51, 5.06], [2.89, 10.08, 3.21], [10.4, 3.54, 3.76], [7.18, 0.78, 3.73], [8.21, 4.72, 8.59], [8.67, 2.05, 7.95], [9.73, 0.75, 5.94], [8.34, 5.19, 6.19], [5.99, 8.81, 7.89], [10.23, 6.07, 2.81], [8.23, 8.99, 6.74], [3.7, 1.58, 7.57], [3.02, 8.91, 5.54], [3.9, 5.6, 2.67], [2.04, 3.83, 2.77], [5.7, 3.49, 8.24], [1.72, 5.82, 1.17], [9.89, 8.75, 2.85], [6.69, 7.04, 4.94], [2.07, 0.13, 9.07], [6.04, 6.13, 8.47], [0.15, 2.14, 1.62], [3.56, 3.94, 0.67], [0.7, 3.9, 10.17], [2.18, 7.39, 7.06], [0.04, 4.4, 7.54], [1.48, 7.77, 3.73], [6.68, 4.3, 10.52], [4.14, 7.34, 1.13], [1.23, 2.44, 8.17]], "Si": [[7.11, 9.92, 7.47], [4.52, 8.35, 10.58], [9.37, 5.27, 7.6], [2.11, 1.17, 7.81], [2.81, 4.81, 1.8], [2.85, 8.67, 3.96], [6.62, 4.67, 8.93], [4.38, 0.56, 0.55], [10.54, 7.47, 3.59], [6.7, 9.45, 1.58], [4.25, 2.75, 8.61], [7.59, 3.3, 0.76], [5.8, 8.18, 4.16], [8.13, 6.35, 4.87], [1.41, 4.03, 8.6], [10.13, 7.45, 9.27], [0.8, 10.05, 9.79], [3.22, 1.02, 3.26], [2.19, 7.34, 8.69], [9.59, 8.17, 6.49], [5.14, 7.42, 8.0], [8.81, 1.11, 9.28], [6.06, 1.42, 2.71], [0.84, 5.49, 10.51], [0.91, 2.7, 2.98], [9.48, 4.62, 2.94], [9.88, 9.58, 1.48], [7.68, 9.27, 10.1], [6.07, 0.43, 4.93], [8.42, 1.56, 6.44]]}}, "density": {"method": "The volume that VASP's r²SCAN+rVV10 gave after the learned potential's quench.", "known_error": "It was 4% from the measured density (root mean square) in 45 oxide glasses and dense films.", "g_per_cm3": 2.51}, "thermal_conductivity": {"method": "Calculated by the harmonic theory of Allen and Feldman, in r²SCAN+rVV10 without spin, by our plane-wave PAW DFT code. That relaxed the cell's atoms again at its volume, to 0.003 eV/Å, and found its force constants by perturbation theory, at 500 eV and Γ. They were interpolated to 4×4×4 wavevectors, with the long-ranged forces of the Born charges. A mode's diffusivity sums its couplings to the others by the heat flux, and we gave that sum's delta function a Gaussian's standard deviation of 1.8 meV, which is four spacings of the lower half of the modes. The modes have Bose–Einstein statistics, and the structure is frozen at every temperature. Anharmonicity, the long free paths of sound waves, any electrons' heat and a film's interfaces are left out.", "known_error": "It usually reads low, and it failed its check on films. For about 55 bulk oxide glasses at room temperature, it gave a median 0.8 of the measured value, and 0.65 to 1.1 for eight in ten. About a quarter of those were measured as diffusivities, which we multiplied by our own heat capacities. For 19 oxide and nitride films the median was 0.8 too, but that range was 0.5 to 1.6, and it predicted the changes between one laboratory's films no better than assuming none. In–Zn and In–Ga–Zn oxides read 0.45 to 0.75, and no oxide of Hf or Zr could be checked. Other temperatures are nearly unchecked, and the cold values can be much lower still, as Si₃N₄'s was at 100 K.", "at_300_k_w_per_m_k": 0.936, "along_x_y_and_z_at_300_k_w_per_m_k": [0.928, 1.06, 0.816], "by_temperature_w_per_m_k": {"100 K": 0.403, "150 K": 0.598, "200 K": 0.744, "250 K": 0.853, "300 K": 0.936, "400 K": 1.05, "500 K": 1.12, "600 K": 1.17}}, "dielectric_response": {"method": "Perturbation theory in r²SCAN+rVV10 by our DFT code, on a shifted 2×2×2 mesh, with the ions' part from the harmonic modes at Γ. One soft mode can dominate that part in a cell.", "known_error": "These weren't themselves checked against measurements. In 356 oxide cells both constants were a median 2% above those of a method in VASP, whose static constant erred by about 25% against measured oxides. That one was 1.6 to 1.8 times too high for five of nine films with much La or Zr, and only 0.4 to 0.6 of the four highest measured constants, those of Nb₂O₅, SrTa₂O₆, LaLuO₃ and a bismuth borate.", "electronic_dielectric_constant": 2.69, "static_dielectric_constant": 5.01, "mean_born_charges_e": {"B": 2.16, "N": -2.04, "O": -1.73, "Si": 3.22}}, "run_times": ["r²SCAN+rVV10 relaxation, perturbation theory with a field and Allen–Feldman sums in our DFT code (96 atoms): 345 s on 16 vCPUs (AMD EPYC)."]}